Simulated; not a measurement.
{"property": "formation energy and charge levels of a defect in a 2D semiconductor or insulator", "host": "monolayer WS₂ (2H)", "formula": "WS2", "defect": "an interstitial of W inside the layer", "symbol": "W_i", "series": ["Interstitials in monolayer WS₂, with what is put in changing", "Monolayers with W as an interstitial, with the host changing", "W_i in monolayer WS₂, with the biaxial strain changing"], "method": "Plane-wave PAW DFT in our DFT code, on a free-standing monolayer that repeats only in its plane, with no symmetry and no vibrations. r²SCAN+rVV10 made 77 rough relaxations in a cell of 48 sites at one k-point, from different sites, remade bonds, random moves and net spins, and from the lowest neutral shapes among 120 relaxations in the learned potential PET-MAD and in another. r²SCAN+rVV10 relaxed the lowest few at each charge in the main cell of 108 sites at Γ, and HSE06, which has no dispersion here, relaxed the lowest few of those, and each charge's shape at the next. r²SCAN+rVV10 also tried HSE06's lowest. rev-vdW-DF2 relaxed only r²SCAN+rVV10's lowest, or failing that HSE06's. Each of these three functionals has its own lattice, which is held. Forces were brought under 0.025 eV/Å. The charges from −2 to +2 were tried. The screened hybrid is a single point on HSE06's structure. It is r²SCAN with a share of exact exchange that follows the sheet's calculated screening, from 7% at short range to 100% at long range. Spin–orbit coupling is only in the values that name it, which are single points with any moment along the normal. Each listed charge's lowest state in the main cell was tested by our DFT code's search for lower electronic states. A charged cell is corrected to a lone defect by our own form of the dielectric-slab correction (after Komsa and others, Phys. Rev. X 4, 031044), with r²SCAN+rVV10's static polarisabilities and the far atoms' potentials. The large cell has 243 sites.", "lab_check_and_known_error": "This kind missed its lab check for levels, sites and ionisation energies, and passed it for the type of doping. The levels were measured by tunnelling in Mo and W dichalcogenides on substrates, while these sheets are free, and are themselves uncertain by 0.1 to 0.35 eV. With spin–orbit shifts added, HSE06's one-electron levels missed 21 measured depths by 0.30 eV on average (14% of the gap, against a mark of 10%), mostly by being shallower, and ordered 87% of clearly different pairs rightly. Its charge transition levels missed 12 by 0.29 eV (15%), the screened hybrid's by 0.27 (14%), and both ordered only 55% rightly. HSE06 had the measured type of doping in 24 of 26 cases, and the site, shape or spin in 10 of 14, some of them measured on thicker crystals, and two hosts' ionisation energies missed by 3% on average. Before doubtful measurements were set aside those were 25 of 29, 10 of 15 and, for three hosts, 6%. No formation energy was checked against a measurement. In r²SCAN+rVV10, and mostly in Mo and W dichalcogenides, a cell about twice as large moved formation energies and levels by 0.02 eV on average (under 1% of the mean energy or gap), though a shallow carrier's can move by 0.2. In that functional VASP repeated 49 formation energies to 0.02 eV on average (0.7% of their mean size), and 99 levels to under 0.01 eV (0.3% of the gap). In 59 cases from across this kind, a search with three times the starts found an HSE06 state that was over 0.1 eV lower (4% of a typical gap) at 10 of 195 charges, by up to 0.85 eV, though at none in a Mo or W dichalcogenide.", "definitions": "A defect counts as named while its guests stay near their sites and no other atom leaves its own by most of a bond. Other defects of the same atoms, such as swaps, weren't searched in full. Charge transition levels are thermodynamic, between the lowest shapes and spins found at each charge, and include the weakly screened energy of charging a sheet in vacuum. Of the band gaps, only the screened hybrid's and G₀W₀'s have that energy too, so a level just beyond another method's edge (a negative depth) can be inside a free sheet's gap. The screened hybrid's depths can be a few tenths of an eV too large, as its gap is mostly wider than G₀W₀'s and lacks spin–orbit coupling. A substrate or a dielectric would narrow the gap, and make donors and acceptors shallower. A carrier spreads over the cell if its mean weight on the outer half of the atoms is over 60% of that on all. A charge that is only such a carrier isn't counted, and a method that doesn't hold a charge has no value for its levels. A defect that is positive at mid-gap acts as a donor, and one that is negative as an acceptor, while a neutral one may still be a deep trap. There two charges are given where a level lies within 0.1 eV, and a neutral defect's spread carrier counts as given up. The screening length is 2π times the in-plane polarisability. One-electron levels are Kohn–Sham eigenvalues above that method's valence band, aligned by the far atoms with no charge correction. They're among the ten bands on either side of the last filled one, less those that spread over the cell. Without spin or spin–orbit coupling each holds two electrons. HSE06's solid reservoirs have r²SCAN+rVV10's cells, which are scaled to its own minimum unless they hold layers, chains or molecules. In a limit that is rich in one of the host's elements, the monolayer sets the other's, and no further compound is considered. A method in which the monolayer is unstable against its elements has no such limits. Heights count from the bent sheet, and nearest atoms are in Å from the defect's middle, with z along the normal. Moments are Hirshfeld's. A small v is a vacancy.", "notes": ["In HSE06 and r²SCAN+rVV10 neutral W_i is metastable, since the same atoms are lower as another defect, which is described at the end. No barrier between them was calculated, and no other neutral value is of that form.", "In HSE06 the level to the charge +2 lies well inside the valence band, and isn't listed.", "At the charge -2 the atoms ended in HSE06 as another defect than when neutral, or didn't settle, so the levels and the stable charges leave it out."], "host_values": {"lattice_constants_Å": {"HSE06": [3.159], "r²SCAN+rVV10": [3.17], "rev-vdW-DF2": [3.173]}, "bonds_in_HSE06_Å": {"W–S": [2.4]}, "band_gap_eV": {"HSE06": 2.36, "screened hybrid": 2.93, "r²SCAN+rVV10": 1.97, "rev-vdW-DF2": 1.86, "r²SCAN+rVV10 with spin–orbit coupling": 1.71, "G₀W₀ from r²SCAN, on HSE06's structure": 2.7}, "valence_band_from_the_vacuum_eV": {"HSE06": -6.11, "screened hybrid": -6.43, "r²SCAN+rVV10": -5.95, "rev-vdW-DF2": -5.93, "r²SCAN+rVV10 with spin–orbit coupling": -5.72}, "static_screening_length_in_r²SCAN+rVV10_Å": 37.7, "formation_energy_eV_per_formula_unit": {"HSE06": -2.74, "r²SCAN+rVV10": -2.55, "rev-vdW-DF2": -2.49}}, "formation_energy_when_neutral_eV": {"caution": "Some of these results are doubtful; see the notes after them.", "from bcc W": {"HSE06": 5.9, "r²SCAN+rVV10": 5.79, "rev-vdW-DF2": 5.53, "r²SCAN+rVV10 in the large cell": 5.78}, "W-rich": {"HSE06": 5.9, "r²SCAN+rVV10": 5.79, "rev-vdW-DF2": 5.53}, "S-rich": {"HSE06": 8.65, "r²SCAN+rVV10": 8.34, "rev-vdW-DF2": 8.02}, "notes_on_the_results": {"caution": ["At the charge 0 the same atoms were 1.6 eV lower as another defect, in HSE06, which isn't counted."]}}, "energy_released_as_the_free_neutral_atom_joins_the_sheet_eV": {"HSE06": 1.76, "r²SCAN+rVV10": 2.56, "rev-vdW-DF2": 3.21, "r²SCAN+rVV10 in the large cell": 2.58}, "charge_with_the_Fermi_level_at_mid_gap": {"HSE06": "0", "screened hybrid": "0", "r²SCAN+rVV10": "0", "rev-vdW-DF2": "0"}, "charges_stable_within_the_gap": {"HSE06": [1, 0], "screened hybrid": [1, 0, -1]}, "charge_transition_levels": [{"transition": "(+1/0)", "caution": "Some of these results are doubtful; see the notes after them.", "from_the_vacuum_eV": {"HSE06": -5.94, "screened hybrid": -5.94, "r²SCAN+rVV10": -5.89, "rev-vdW-DF2": -5.96, "r²SCAN+rVV10 with spin–orbit coupling": -5.89, "r²SCAN+rVV10 in the large cell": -5.86}, "above_the_valence_band_eV": {"HSE06": 0.17, "screened hybrid": 0.5, "r²SCAN+rVV10": 0.06, "rev-vdW-DF2": -0.03, "r²SCAN+rVV10 with spin–orbit coupling": -0.17, "r²SCAN+rVV10 in the large cell": 0.09}, "below_the_conduction_band_eV": {"HSE06": 2.19, "screened hybrid": 2.43, "r²SCAN+rVV10": 1.91, "rev-vdW-DF2": 1.9, "r²SCAN+rVV10 with spin–orbit coupling": 1.88, "r²SCAN+rVV10 in the large cell": 1.88}, "notes_on_the_results": {"caution": ["At the charge 0 the same atoms were 1.6 eV lower as another defect, in HSE06, which isn't counted."]}}, {"transition": "(0/-1)", "caution": "Some of these results are doubtful; see the notes after them.", "from_the_vacuum_eV": {"HSE06": -3.64, "screened hybrid": -3.69, "r²SCAN+rVV10": -3.71, "rev-vdW-DF2": -3.78, "r²SCAN+rVV10 with spin–orbit coupling": -3.72, "r²SCAN+rVV10 in the large cell": -3.72}, "above_the_valence_band_eV": {"HSE06": 2.47, "screened hybrid": 2.75, "r²SCAN+rVV10": 2.24, "rev-vdW-DF2": 2.15, "r²SCAN+rVV10 with spin–orbit coupling": 2.0, "r²SCAN+rVV10 in the large cell": 2.23}, "below_the_conduction_band_eV": {"HSE06": -0.11, "screened hybrid": 0.18, "r²SCAN+rVV10": -0.27, "rev-vdW-DF2": -0.29, "r²SCAN+rVV10 with spin–orbit coupling": -0.29, "r²SCAN+rVV10 in the large cell": -0.26}, "notes_on_the_results": {"caution": ["At the charge 0 the same atoms were 1.6 eV lower as another defect, in HSE06, which isn't counted."]}}], "agreement_of_the_methods": "HSE06, r²SCAN+rVV10 and rev-vdW-DF2 agree on the sign of the formation energy from the elements, and span 0.37 eV, or 6% of the largest. HSE06, screened hybrid, r²SCAN+rVV10 and rev-vdW-DF2 agree on its charge at mid-gap. From the vacuum, the 4 functionals' (+1/0) levels span 0.07 eV, or 3% of HSE06's gap. From the vacuum, the 4 functionals' (0/-1) levels span 0.14 eV, or 6% of HSE06's gap.", "states": [{"charge": 1, "method": "HSE06", "net_spin_μB": 1, "structure": "One W lies 1.12 Å along the normal from a site of W, with 7 W at 2.24 and 3.42 (×6) Å and 3 S at 2.28 Å. From it, that site's other neighbours are 3 S at 3.61 Å. One W lies 1.12 Å along the normal from a site of W, with 7 W at 2.24 and 3.42 (×6) Å and 3 S at 2.28 Å.", "largest_moments_μB": ["W 0.13", "W 0.13", "W 0.12", "W 0.12", "W 0.12", "W 0.11"], "Bader_charges_e": ["W +1.07", "W +1.07"], "one_electron_levels_in_the_gap_eV": {"HSE06": ["0.14 (×3): up, filled, 67% on W, 33% on S", "2.07 (×2): up, empty, 69% on W, 31% on S", "0.20 (×2): down, filled, 71% on W, 29% on S", "0.71: down, empty, 60% on W, 40% on S", "2.07 (×2): down, empty, 69% on W, 31% on S"], "r²SCAN+rVV10 with spin–orbit coupling": ["0.11: filled", "0.15: filled", "0.22: empty", "1.33 (×2): empty", "1.43 (×2): empty"]}, "charge_correction_eV": 0.83, "nearest_atoms": ["W 0.00 0.00 -1.13", "W 0.00 0.00 1.12", "S 0.00 2.19 1.74", "S 0.00 2.19 -1.74", "S 1.90 -1.10 1.74", "S 1.90 -1.10 -1.75", "S -1.90 -1.10 1.74", "S -1.90 -1.10 -1.75", "W -3.22 -0.04 0.00", "W 3.22 -0.04 0.00", "W -1.65 -2.78 0.00", "W 1.65 -2.78 0.00", "W -1.58 2.81 0.00", "W 1.58 2.81 0.00", "S 3.17 1.83 1.53", "S -3.17 1.83 1.53", "S 3.17 1.83 -1.54", "S -3.17 1.83 -1.54", "S 0.00 -3.66 1.53", "S 0.00 -3.66 -1.54"]}, {"charge": 0, "method": "HSE06", "net_spin_μB": 0, "structure": "One W lies 1.12 Å along the normal from a site of W, with 7 W at 2.25 and 3.40 (×6) Å and 3 S at 2.28 Å. From it, that site's other neighbours are 3 S at 3.63 Å. One W lies 1.13 Å along the normal from a site of W, with 7 W at 2.25 and 3.40 (×6) Å and 3 S at 2.28 Å.", "Bader_charges_e": ["W +1.09", "W +1.09"], "one_electron_levels_in_the_gap_eV": {"HSE06": ["0.37 (×3): filled, 67% on W, 33% on S", "2.34 (×2): empty, 69% on W, 31% on S"], "r²SCAN+rVV10 with spin–orbit coupling": ["0.06 (×2): filled", "0.20 (×2): filled", "0.29 (×2): filled", "1.59 (×2): empty", "1.67 (×2): empty"]}, "nearest_atoms": ["W 0.00 0.00 -1.12", "W 0.00 0.00 1.13", "S -0.01 2.18 1.78", "S 1.89 -1.09 1.78", "S 1.89 -1.09 -1.78", "S -1.89 -1.09 1.78", "S -0.01 2.18 -1.78", "S -1.89 -1.09 -1.78", "W 1.57 2.79 0.00", "W -3.21 -0.03 0.00", "W -1.63 -2.76 0.00", "W 1.63 -2.76 0.00", "W 3.20 -0.03 0.00", "W -1.58 2.79 0.00", "S 3.16 1.83 1.53", "S 3.16 1.83 -1.53", "S 0.00 -3.66 1.54", "S 0.00 -3.66 -1.53", "S -3.17 1.83 1.53", "S -3.17 1.83 -1.54"]}, {"charge": -1, "method": "HSE06", "net_spin_μB": 1, "structure": "One W lies 1.14 Å along the normal and 0.07 Å sideways from a site of W, with 3 S at 2.28 Å and 7 W at 2.29, 3.35 (×2), 3.41, 3.43 and 3.48 (×2) Å. From it, that site's other neighbours are 3 S at 3.63 (×2) and 3.67 Å. One W lies 1.15 Å along the normal and 0.07 Å sideways from a site of W, with 3 S at 2.28 Å and 7 W at 2.29, 3.36 (×2), 3.41, 3.43 and 3.48 (×2) Å.", "largest_moments_μB": ["W 0.34", "W 0.34"], "Bader_charges_e": ["W +1.01", "W +1.01"], "one_electron_levels_in_the_gap_eV": {"HSE06": ["0.49: up, filled, 69% on W, 31% on S", "0.67 (×2): up, filled, 66% on W, 34% on S", "1.82: up, filled, 70% on W, 30% on S", "0.65: down, filled, 61% on W, 39% on S", "0.75: down, filled, 72% on W, 28% on S", "0.84: down, filled, 70% on W, 30% on S"], "r²SCAN+rVV10 with spin–orbit coupling": ["0.29: filled", "0.42: filled", "0.45: filled", "0.49 (×2): filled", "0.62: filled", "1.60: filled"]}, "charge_correction_eV": 0.77, "nearest_atoms": ["W 0.00 0.00 -1.14", "W 0.00 0.00 1.15", "S -1.89 -1.07 -1.81", "S -1.89 -1.07 1.81", "S 0.06 2.19 -1.74", "S 0.06 2.19 1.75", "S 1.94 -1.03 1.76", "S 1.94 -1.03 -1.75", "W -3.16 -0.01 0.00", "W -1.60 -2.72 0.00", "W -1.53 2.85 0.00", "W 1.70 -2.73 0.00", "W 3.27 0.02 0.00", "W 1.65 2.84 0.00", "S 0.05 -3.60 1.53", "S 0.05 -3.60 -1.53", "S -3.11 1.86 1.53", "S -3.11 1.86 -1.53"]}], "lowest_neutral_shapes_of_the_search": [{"method": "r²SCAN+rVV10, roughly, in the small cell", "above_the_lowest_eV": 0.0, "net_spin_μB": 0, "structure": "One W lies 1.13 Å along the normal from a site of W, with 7 W at 2.26 and 3.40 (×6) Å and 3 S at 2.27 Å. From it, that site's other neighbours are 3 S at 3.65 Å. One W lies 1.13 Å along the normal from a site of W, with 7 W at 2.26 and 3.40 (×6) Å and 3 S at 2.27 Å."}, {"method": "r²SCAN+rVV10, roughly, in the small cell", "above_the_lowest_eV": 2.06, "net_spin_μB": 0, "structure": "One W lies 0.98 Å along the normal and 0.83 Å sideways from a site of W, with 5 S at 2.26, 2.31, 2.41, 2.67 and 2.78 Å and 5 W at 2.43, 2.77 (×2), 3.43 and 3.60 Å. From it, that site's other neighbours are 2 S at 3.58 and 4.24 Å. One W lies 1.00 Å along the normal and 0.85 Å sideways from a site of W, with 5 S at 2.26, 2.31, 2.42, 2.69 and 2.77 Å and 5 W at 2.43, 2.76 (×2), 3.43 and 3.63 Å. The sheet bends by 0.1 Å across the cell."}], "the_same_neutral_atoms_as_another_defect": {"lower_by_eV": {"HSE06": 1.55, "r²SCAN+rVV10": 1.48}, "method": "HSE06", "net_spin_μB": 0, "structure": "One S lies 2.15 Å outwards and 0.37 Å sideways from a site of S, with 1 W at 2.13 Å. From it, that site's other neighbours are 3 W at 3.87 and 4.37 (×2) Å. One W lies 0.33 Å outwards and 0.73 Å sideways from a site of S, with 3 S at 2.13 and 2.48 (×2) Å and 4 W at 2.61 (×2), 3.02 and 3.45 Å."}, "run_times": ["r²SCAN+rVV10 single point in our DFT code (48 atoms): 13 s on 4 vCPUs (AMD EPYC).", "r²SCAN+rVV10 rough relaxations of the search, up to eight in turn, in our DFT code, 15 runs (49 atoms): 34 to 2,069 s each on 4 vCPUs (AMD EPYC, Intel Xeon).", "relaxations with a learned potential, and not DFT (49 atoms): 6 s on one shared H100.", "relaxations with the learned potential PET-MAD, and not DFT (49 atoms): 216 s on 16 vCPUs (AMD EPYC).", "r²SCAN+rVV10 single point in our DFT code, 7 runs (108 to 109 atoms): 21 to 43 s each on 16 vCPUs (AMD EPYC).", "r²SCAN+rVV10 relaxation in our DFT code, 8 runs (109 atoms): 37 to 132 s each on 16 vCPUs (AMD EPYC, Intel Xeon).", "HSE06 single point in our DFT code (108 atoms): 15 s on one H200.", "HSE06 relaxation in our DFT code, 8 runs (109 atoms): 101 to 696 s each on 16 vCPUs (AMD EPYC, Intel Xeon).", "r²SCAN+rVV10 search for a lower electronic state in our DFT code, 7 runs (109 atoms): 138 to 1,235 s each on 16 vCPUs (AMD EPYC, Intel Xeon, Intel Xeon 6975P-C).", "HSE06 search for a lower electronic state in our DFT code, 5 runs (109 atoms): 725 to 1,522 s each on 16 vCPUs (AMD EPYC).", "screened hybrid single point in our DFT code (108 atoms): 20 s on one H200.", "screened hybrid single point with a search for a lower electronic state in our DFT code, 4 runs (109 atoms): 1,120 to 3,291 s each on 16 vCPUs (AMD EPYC).", "rev-vdW-DF2 single point in our DFT code (108 atoms): 19 s on 16 vCPUs (AMD EPYC).", "rev-vdW-DF2 relaxation with a search for a lower electronic state in our DFT code, 5 runs (109 atoms): 34 to 112 s each on 16 vCPUs (AMD EPYC).", "r²SCAN+rVV10 spin–orbit single point in our DFT code (108 atoms): 9 s on one H200.", "r²SCAN+rVV10 spin–orbit single point with a search for a lower electronic state in our DFT code, 4 runs (109 atoms): 168 to 826 s each on 32 vCPUs (AMD EPYC).", "r²SCAN+rVV10 single point in our DFT code (243 atoms): 12 s on one H100.", "r²SCAN+rVV10 relaxation in our DFT code, 4 runs (244 atoms): 91 to 172 s each on 32 vCPUs (AMD EPYC).", "HSE06 search for a lower electronic state in our DFT code (109 atoms): 1,528 s on 32 vCPUs (Intel Xeon).", "screened hybrid single point with a search for a lower electronic state in our DFT code (109 atoms): 45 s on one H100.", "r²SCAN+rVV10 spin–orbit single point with a search for a lower electronic state in our DFT code (109 atoms): 21 s on one H100.", "r²SCAN+rVV10 relaxation in our DFT code (244 atoms): 19 s on one H100."]}